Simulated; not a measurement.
{"formula": "ZrBi2", "space_group": "I4/mcm", "property": "relaxed structure and formation energy", "method": {"name": "r²SCAN+rVV10", "program": "dft"}, "notes": ["A learned potential took the relaxation's first steps, and DFT finished it. No distortion of lower symmetry was looked for, except any that an order of spins or orbitals brings, so the crystal may be unstable against one.", "The hull is built from a list of measured and predicted phases of these elements, in the same method. Most of those were relaxed by a learned potential and then loosely by DFT, which in a few left the potential's cell as it was.", "In our tests the cohesive energies of 22 transition metals missed by 0.4 eV per atom on average, and a compound carries its elements' errors in proportion.", "Without spin–orbit coupling, which lowers free atoms of Tl, Pb, Bi and Po, the cohesive energy is too high.", "The states at the Fermi level are averaged over about 0.1 eV."], "values": {"formation_energy_eV_per_atom": -0.381, "energy_above_hull_meV_per_atom": 6, "cohesive_energy_eV_per_atom": 4.07, "band_gap_eV": 0.0, "states_at_fermi_level_per_eV_per_atom": 0.21, "unenhanced_sommerfeld_coefficient_mJ_per_K2_per_mol_of_atoms": 0.49, "density_g_per_cm3": 10.71, "volume_Å3_per_atom": 26.31, "magnetic_order": "none", "formation_energy_with_spin_orbit_eV_per_atom": -0.342, "band_gap_with_spin_orbit_eV": 0.0, "states_at_fermi_level_with_spin_orbit_per_eV_per_atom": 0.36, "dimensions_of_bonding": 3, "is_polar": false, "nearest_neighbours_Å": {"Bi–Bi": 3.05, "Zr–Bi": 3.12}, "neighbours": {"Zr": "8 Bi at 3.12 Å and 2 Zr at 3.13 Å", "Bi": "1 Bi at 3.05 Å and 4 Zr at 3.12 Å"}, "lowest_mixture_of_other_formulas": [{"formula": "Zr3Bi5", "space_group": "P-4n2", "share_of_atoms": 0.889, "formation_energy_eV_per_atom": -0.402, "structure_is_from": "the Materials Project"}, {"formula": "Bi", "share_of_atoms": 0.111}], "energy_above_that_mixture_meV_per_atom": -23}, "structure": {"cell": {"a": 7.096, "c": 6.27}, "sites": [["Zr", "4a", 0, 0, 0.25], ["Bi", "8h", 0.1518, 0.6518, 0]], "relaxed_in": "r²SCAN+rVV10", "before_relaxation": {"source": "a calculated one from the Alexandria database", "space_group": "I4/mcm", "cell": {"a": 7.195, "c": 6.267}, "sites": [["Zr", "4a", 0, 0, 0.25], ["Bi", "8h", 0.1525, 0.6525, 0]]}}, "notes_on_the_results": {"notes": ["The values with spin–orbit coupling rest on a further run, with no atom moved. All the others leave it out. In our tests on four compounds of Pb, formation energies lay 0.12 eV per atom below measured enthalpies on average without the coupling, and 0.03 below with it. The coupling's change in the states at the Fermi level is only rough, above all near a band's edge, since its tetrahedra aren't corrected for the bands' curvature. The states vary steeply with energy near the Fermi level, so their average can be far from the density at that level itself.", "The formation energy is relative to ω-Zr (lower in r²SCAN+rVV10 than its usual form) and rhombohedral Bi.", "The crystal lies 6 meV per atom above another structure of this formula, one from the Materials Project in space group Pnnm. That structure has a formation energy of −0.387 eV per atom and 26.9 Å³ per atom, and is listed with 24 atoms in its primitive cell. On its own mesh of k-points, that structure's gap is zero in r²SCAN+rVV10. The Materials Project or the COD lists a sample in that space group.", "No lower state came from starting with parallel spins.", "Its electrons could fill whole bands, but these overlap the next by at least 0.74 eV."], "on_the_method": {"known_error": "On compounds with a large volume per atom in our tests, it missed measured formation enthalpies by 0.06 eV per atom and volumes by 1.7% on average. Its competing phases and elements may have used any of our builds. Put on one zero, their energies agreed within 0.13 meV per atom in nine of ten, but about one magnetic run in fifty ended in another state."}}, "run_times": {"relaxation_and_ground_state": ["The learned potential PET-MAD, first guess at the structure, which DFT may not use (6 atoms): 17 s on 4 vCPUs (AMD EPYC).", "r²SCAN+rVV10 single point, 5 runs (6 atoms): from 6 s (4×4×4 k-mesh, spin-polarised) to 12 s (576 k-points) on 4 vCPUs (AMD EPYC), summing to 44 s.", "r²SCAN+rVV10 relaxation (6 atoms, 256 k-points, 5 steps): 14 s on 4 vCPUs (AMD EPYC).", "r²SCAN+rVV10 single point with band energies (6 atoms, 7×7×7 k-mesh, bands at 146 k-points): 9 s on 16 vCPUs (AMD EPYC).", "r²SCAN+rVV10 single point with density of states (6 atoms, 5×5×5 k-mesh, 10×10×10 k-mesh for the density of states): 15 s on 4 vCPUs (AMD EPYC).", "r²SCAN+rVV10+SOC single point with density of states (6 atoms, 5×5×5 k-mesh, 10×10×10 k-mesh for the density of states): 15 s on 16 vCPUs (AMD EPYC).", "Together these used 12 vCPU-minutes."]}}